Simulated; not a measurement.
{"formula": "LiB(OH)4", "space_group": "Pbca", "property": "lattice thermal conductivity", "of": {"temperature_K": 300}, "method": {"name": "the phonons' Boltzmann equation with three-phonon, four-phonon and isotope scattering, and wave-like tunnelling between branches, on forces from r²SCAN", "program": "The DFT code, and phono3py 4.13, with our own scripts for the force constants, the four-phonon rates and the isotopes' scattering", "known_error": "In our test of r²SCAN near 300 K on 44 crystals that are bonded in three dimensions, it lay typically 13% above single crystals' measured values and 50% above polycrystals', and one in ten was off by a factor of 2. None of those was a metal or a magnet, or held hydrogen. Our first tests had four-phonon rates from the quartic constants alone. With this record's method, on r²SCAN's or r²SCAN+rVV10's forces from the DFT code, 68 crystals' conductivities near 300 K lay a median of 12% above their measured values, and missed them by a factor of 1.3 on average. Most of those have no molecular ion."}, "notes": ["The conductivity is a mean over directions, for the perfect lattice as it is at 0 K, whether or not that survives to this temperature.", "The force constants were fitted to the forces in 36 randomly displaced supercells, with Born charges found by perturbation theory with r²SCAN.", "The strongest bonds set the cubic forces' share, which says little of a loosely held atom.", "The carriers' medians are weighted by the heat that each mode carries, and that of the free path needn't be the product of the other two. These medians follow whichever modes still carry the heat, so more scattering can raise them.", "Branches are counted from the lowest at each wavevector.", "The phonons' mesh has 45 wavevectors, and a listed mode's share of the heat is that of all its equivalent wavevectors together. The modes nearest Γ also stand for the longer waves that the mesh misses, so their shares, and those of the lowest frequencies, depend on the mesh.", "Tunnelling between branches is in the conductivity, and is left out of the shares of the heat and of the medians.", "Hydrogen's zero-point motion is large, and its effect on the force constants is left out. In our test, r²SCAN gave LiH 1.5 times its measured conductivity, and NaH 3 times a pressed pellet's.", "An element's sites are numbered in the order in which the structure lists them.", "Wavevectors q are in the reciprocal axes of the conventional cell.", "The remaining notes are on the crystal's structure and ground state.", "The gap in r²SCAN is typically 20 to 30% too narrow, by our tests."], "values": {"conductivity_W_per_m_K": 3.1, "conductivity_by_axis_W_per_m_K": {"a": 3.4, "b": 2.7, "c": 3.3}, "isotopically_pure_conductivity_W_per_m_K": 3.2, "conductivity_in_100_nm_grains_W_per_m_K": 2.5, "conductivity_by_axis_within_one_100_nm_grain_W_per_m_K": {"a": 2.9, "b": 2.2, "c": 2.5}, "frequency_below_which_heat_is_carried_in_100_nm_grains_cm-1": {"50%": 70, "90%": 174}, "percent_of_heat_by_the_lowest_three_branches_in_100_nm_grains": 62, "lattice_thermal_diffusivity_mm2_per_s": 1.3, "isochoric_heat_capacity_MJ_per_m3_K": 2.48, "heat_carriers": {"median_free_path_nm": 22, "median_speed_km_per_s": 3.1, "median_lifetime_ps": 7.0, "percent_of_heat_capacity_that_carries_half_the_heat": 0.73}, "frequency_below_which_heat_is_carried_cm-1": {"50%": 60, "90%": 160}, "percent_of_heat_by_frequency_cm-1": {"0 to 50": 24, "50 to 75": 42, "75 to 100": 11, "100 to 125": 6, "125 to 150": 6, "150 to 175": 4, "175 to 200": 2, "200 to 225": 1, "over 225": 4}, "percent_of_heat_by_branch": {"1": 32, "2": 28, "3": 9, "4": 2, "5": 1, "6": 2, "7 to 240": 26}, "modes_that_carry_the_most_heat": [{"branch": 1, "at": "q = (1/5, 0, 1/3)", "equivalent_wavevectors": 4, "frequency_cm-1": 50, "speed_km_per_s": 3.1, "lifetime_ps": 16, "percent_of_heat": 6.2}, {"branch": 1, "at": "q = (0, 0, 1/3)", "equivalent_wavevectors": 2, "frequency_cm-1": 39, "speed_km_per_s": 3.1, "lifetime_ps": 25, "percent_of_heat": 6.0}, {"branch": 2, "at": "q = (0, 0, 1/3)", "equivalent_wavevectors": 2, "frequency_cm-1": 57, "speed_km_per_s": 4.4, "lifetime_ps": 9.4, "percent_of_heat": 4.6}, {"branch": 1, "at": "q = (1/5, 1/3, 0)", "equivalent_wavevectors": 4, "frequency_cm-1": 55, "speed_km_per_s": 3.3, "lifetime_ps": 10, "percent_of_heat": 4.5}, {"branch": 2, "at": "q = (1/5, 0, 1/3)", "equivalent_wavevectors": 4, "frequency_cm-1": 50, "speed_km_per_s": 3.1, "lifetime_ps": 11, "percent_of_heat": 4.2}, {"branch": 2, "at": "q = (1/5, 1/3, 0)", "equivalent_wavevectors": 4, "frequency_cm-1": 57, "speed_km_per_s": 3.6, "lifetime_ps": 7.7, "percent_of_heat": 4.1}, {"branch": 3, "at": "q = (0, 1/3, 0)", "equivalent_wavevectors": 2, "frequency_cm-1": 71, "speed_km_per_s": 4.9, "lifetime_ps": 6.1, "percent_of_heat": 3.9}, {"branch": 2, "at": "q = (1/5, 0, 0)", "equivalent_wavevectors": 2, "frequency_cm-1": 39, "speed_km_per_s": 4.4, "lifetime_ps": 14, "percent_of_heat": 3.8}], "heat_capacity_weighted_anharmonic_linewidth_percent_of_frequency": 2.5, "cubic_forces_at_classical_thermal_displacements_percent_of_harmonic": 16, "four_phonon_percent_of_heat_carrying_phonons_scattering": 10, "tunnelling_percent_of_conductivity": 18}, "structure": {"cell": {"a": 7.851, "b": 8.479, "c": 9.143}, "sites": [["Li", "8c", 0.1295, 0.1259, 0.1982], ["H", "8c", -0.0128, 0.6141, 0.7551], ["H", "8c", 0.0797, 0.2157, 0.9264], ["H", "8c", 0.1048, 0.5343, 0.0871], ["H", "8c", 0.139, 0.6077, 0.4658], ["B", "8c", 0.1716, 0.6622, 0.9076], ["O", "8c", 0.0667, 0.6921, 0.429], ["O", "8c", 0.0738, 0.5578, 0.8123], ["O", "8c", 0.162, 0.2079, 0.8455], ["O", "8c", 0.2085, 0.5797, 0.0458]], "relaxed_in": "r²SCAN", "starting_structure": "a measured one from the Crystallography Open Database"}, "ground_state": {"method": "r²SCAN", "program": "dft", "energy_above_hull_meV_per_atom": 0, "magnetic_order": "none"}, "notes_on_the_results": {"notes": ["The isotopes' scattering is by Tamura's formula, with each atom's density of modes from our own sum over 4,166 wavevectors, in place of phono3py's widths.", "The four-phonon rates are our own sum of the golden rule. Beside the quartic constants, their amplitude has the cubic ones in second order, which cancel much of the quartic term where stiff bonds swing.", "Resonances, which the three-phonon rates already count, are subtracted from the four-phonon ones, and a rate that then falls below zero is set to zero.", "The conductivity may not be converged, since the mesh of phonons has only 45 wavevectors.", "The conductivity would be 9% higher without four-phonon scattering, and unchanged in the relaxation-time approximation.", "Our own correction for the longest sound waves, which phono3py's mesh samples poorly, gives 19% of the conductivity.", "The grains' walls are taken to scatter every phonon. The conductivity in grains includes 0.56 W/(m K) of tunnelling, which was calculated again with the walls' scattering added to the modes' widths. The values by axis within one grain include tunnelling.", "Tunnelling isn't calculated again for the mean values without four-phonon scattering and with one isotope of each element, but is held at 0.56 W/(m K).", "By the fitted force constants, the lowest optical mode at Γ is 72 cm⁻¹, with 84% of its kinetic energy on O (36% on O4 and 27% on O1); and the lowest mode of the waves that double the cell, at q = (0, 0, 1/2), is 57 cm⁻¹, moving the atoms mostly along b, with 76% of its kinetic energy on O (21% on O2 and 20% on O3) and 13% on B. A mode can be low because its atoms are heavy, so these shares needn't show which atom is held most loosely.", "A separate calculation of its harmonic spectrum, by frozen waves, found no imaginary mode at its own wavevectors."]}, "run_times": {"this_property": ["Drawing of randomly displaced supercells: 13 s on 4 vCPUs (AMD EPYC).", "r²SCAN single point, 40 runs: from 6 s (320 atoms, 1 k-point) to 57 s (400 atoms, 4 k-points) on 16 vCPUs, summing to 13 min.", "r²SCAN DFPT permittivity and Born charges with their ground state (80 atoms, 3×3×3 k-mesh, further k-points of its own for the field's response): 36 s on 16 vCPUs (AMD EPYC).", "phono3py and our own script, phonon Boltzmann transport with three-phonon scattering and randomly sampled four-phonon processes, after a fit of force constants to given forces (80 atoms, 45 three-phonon q-points): 47 min on 32 vCPUs (AMD EPYC).", "Together these used 29 vCPU-hours."]}}